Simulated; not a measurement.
{"formula": "C8H6ClNO4", "space_group": "P-1", "property": "refractive index and optical absorption", "method": {"name": "r²SCAN+rVV10 by independent particles, moved to HSE06's gap, without excitons, local fields, phonons or spin–orbit coupling", "program": "dft", "known_error": "In our tests on three crystals of molecules or rare-gas atoms the refractive index was 6 to 9% too high, partly because their relaxed cells are denser than the measured ones."}, "notes": ["Local fields, which are strong in a molecule or a molecular ion, would lower the index most along its bonds, and can halve the birefringence, though they hardly changed a carbonate's.", "The onsets rest on HSE06's gap, which is too narrow in such crystals, and leave out excitons, which lower a real edge and so take back much of that error, or reverse it. In our two tests, that gap lay 0.3 and 0.4 eV above the measured edge of absorption.", "Coordinates of k are in the reciprocal axes of the conventional cell.", "The remaining notes are on the crystal's structure and ground state.", "In a crystal of molecules, the gap in r²SCAN+rVV10 was typically 35 to 45% narrower than by G₀W₀ in our tests."], "structure": {"cell": {"a": 7.151, "b": 7.137, "c": 9.527, "alpha": 96.97, "beta": 95.94, "gamma": 119.22}, "sites": [["C", "2i", 0.0614, 0.3081, 0.1984], ["C", "2i", 0.1131, 0.7228, 0.9167], ["C", "2i", 0.1158, 0.8033, 0.0576], ["C", "2i", 0.2056, 0.4143, 0.4461], ["C", "2i", 0.2756, 0.6774, 0.8867], ["C", "2i", 0.2832, 0.844, 0.1663], ["C", "2i", 0.4391, 0.713, 0.9962], ["C", "2i", 0.4462, 0.7986, 0.1371], ["H", "2i", -0.008, 0.8403, 0.0832], ["H", "2i", 0.1669, 0.4784, 0.5409], ["H", "2i", 0.1885, 0.2553, 0.4518], ["H", "2i", 0.2759, 0.616, 0.7773], ["H", "2i", 0.3693, 0.529, 0.4316], ["H", "2i", 0.4337, 0.3195, 0.028], ["O", "2i", 0.0474, 0.39, 0.3273], ["O", "2i", 0.1126, 0.8777, 0.3513], ["O", "2i", 0.2008, 0.2626, 0.1777], ["O", "2i", 0.4617, 0.0978, 0.3775], ["N", "2i", 0.287, 0.9465, 0.3101], ["Cl", "2i", 0.3479, 0.1638, 0.7319]], "relaxed_in": "r²SCAN+rVV10", "starting_structure": "a measured one from the Crystallography Open Database"}, "values": {"refractive_index_at_long_wavelengths": 1.79, "electronic_permittivity": 3.22, "refractive_index_at_589_nm": 1.85, "refractive_index_at_589_nm_by_polarisation": {"at 30° from b": 1.57, "at 43° from a": 1.91, "at 47° from a": 2.04}, "birefringence_at_long_wavelengths": 0.414, "birefringence_at_589_nm": 0.473, "abbe_number": 19, "onset_of_direct_absorption_at_1_per_μm_eV": 4.08, "onset_above_band_gap_eV": 0.09, "onset_of_direct_absorption_at_10_per_μm_eV": 4.14, "direct_absorption_at_589_nm_per_μm": 0, "efficiency_of_an_ideal_solar_cell_0.5_μm_thick_by_direct_absorption_percent": 0.0}, "ground_state": {"method": "r²SCAN+rVV10", "program": "dft", "energy_above_hull_meV_per_atom": 428, "magnetic_order": "none"}, "notes_on_the_results": {"notes": ["Every transition is moved up by 0.91 eV, which makes the least direct gap 4.08 eV, as in HSE06. The band gap in HSE06 is 3.99 eV, and without phonons nothing is absorbed between the two.", "The transition across r²SCAN+rVV10's least direct gap, at a point near k = (0.44, 0.17, −0.42), is weak: its Kane energy 2|p|²/m is 0.26 eV, as a mean over polarisations. The first transition at that point whose mean Kane energy is 1 eV or more lies 0.90 eV higher. But absorption is strong just above that gap, so the transition across the least direct gap doesn't describe the edge.", "Some polarisation reaches 1 per μm at 4.08 eV, and at 4.21 eV all of them do, a spread of 0.13 eV. The first polarisation lies at 7° from a and the last at 38° from b, 87° apart.", "Up to 11 eV, the mean ε₂, smoothed by 0.1 eV, has peaks of 2.4 at 4.4 eV, 6.4 at 5.2 eV, 3.0 at 6.1 eV and 1.2 at 8.5 eV.", "The remaining notes are on the crystal's structure and ground state.", "Its volume ends 9% smaller than in the measured structure from which it began. The calculation leaves out thermal and zero-point expansion."]}, "run_times": {"this_property": ["HSE06 single point with band energies (40 atoms, 18 k-points, bands at 7 k-points): 29 s on 16 vCPUs (AMD EPYC).", "r²SCAN+rVV10 single point with independent-particle optics (40 atoms, 48 k-points, 173 bands, k·p interpolation between the k-points): 42 s on 16 vCPUs (AMD EPYC).", "r²SCAN+rVV10 single point with independent-particle optics (40 atoms, 48 k-points, 1 k-point for the optics, 57 empty bands): 24 s on 16 vCPUs (AMD EPYC).", "Together these used 25 vCPU-minutes."]}}